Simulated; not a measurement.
{"what": "Modifying a surface, as before an etch: OH replaced by Cl, on a rearranged form of hydroxylated hexagonal La₂O₃(0001), with OH", "coverage": "6 exchanges in the cell, which is 5.0 per nm², or 2/3 for each (1×1) cell of the unreconstructed face", "series": "The coverage changes, through 1, 3, 6, 9 and 12 in the cell.", "method": "Plane-wave PAW DFT in our DFT code, with a smooth cutoff centred on 570 eV, a Γ-centred 2×2 mesh, a dipole correction, and Gaussian smearing of 0.02 eV, extrapolated to zero. Slabs and gases were relaxed in r²SCAN+rVV10. RPBE, rev-vdW-DF2 and HSE06 are single points on the r²SCAN+rVV10 structures and lattice, and of those only rev-vdW-DF2 has dispersion. The cell keeps the untreated lattice, so a modified layer can be strained. Energies have no zero-point, thermal or spin–orbit terms, and none is a barrier. Each slab's energy had a search for lower electronic states, spin-polarised ones included (a lighter one in HSE06). Each gas is the lowest of a few shapes, in each functional's own lowest spin, which needn't be the measured ground state.", "starting_surface": "La₃₆H₁₂O₆₀, over 120.3 Å². The slab was cut from the bulk crystal, with 2 layers of five planes, of which the lowest is held. Water was split on it, at places that were sought with the learned potential PET-MAD and ranked in r²SCAN+rVV10. Its top layer is an oxyhydroxide, with one OH in twelve buried. Its back is bare and relaxed. The ending has many forms. This is the lowest that a search found in this cell, and an adsorbate may bring about a lower one. All that, and any count in its name, describes the surface as it was first made. A further search with nothing added, on learned potentials and then in DFT, found a rearranged form, which is the start here. Its energy against the first, in eV a cell, is -0.18 in r²SCAN+rVV10, +0.01 in RPBE and -0.14 in rev-vdW-DF2. Back bonds broken: none. New ones: none. A real surface needn't have this form.", "search": "Basin hopping with short anneals, on the learned potentials PET-MAD-XS and PET-MAD-S (1.6), which have no spin, tried 7,516 structures, with the added atoms on the surface, in its bonds and beneath it. From the lowest, 200 more were tried on another learned potential. The lowest from a search that began on the surface as it was first made was a start and a candidate too. The lowest structures at a neighbouring coverage (after a further search) and with other added elements were also tried here, first on a learned potential. The surface's own atoms could move, but none was added or lost beyond the exchange, which fixes only the net composition. A structure didn't count if a molecule had come off (but for a hydride that hydrogen bonds hold), if two like added atoms had bonded, if one lay among the held atoms, or if it stood over 6 Å above the starting top. DFT calculated 22 of them and relaxed 16, with PET-MAD-S choosing the optimiser's steps. The lowest in this cell needn't be the real surface's form, nor one that it can reach.", "known_errors": "This surface's values haven't been checked against measurements. On elemental metals, r²SCAN+rVV10 overbound 14 measured adatoms by a mean 12% of their bonds (0.41 eV), and RPBE erred by 5%. Against nine measured enthalpies of reactions among main-group gases, the bare electronic energies were off by a mean 2% (0.16 eV) in r²SCAN+rVV10, 8% in RPBE, 5% in rev-vdW-DF2 and 2% in HSE06. Against four of tungsten's fluorides, which also lack spin–orbit coupling, r²SCAN+rVV10 overbound by a mean 7% (0.9 eV). Removal energies haven't been checked against measurements, and aren't etch rates. They can jump by several eV between coverages, with how well the hole heals. Of about 1,600 whose remaining atoms another calculation also reached, a fifth were over 10% lower with the rest in its lowest known form. RPBE's removal energies can be far below the others'. In one test each on Si, TiN and HfO₂, relaxing the slabs in RPBE at its own volume raised them by 1, 5 and 19% (up to 0.65 eV), which closed under a fifth of that difference. A second search, twice as hard and from another seed, ended over 0.05 eV a cell above or below the first in 3 of 78 plain overlayers, and in 33 of 76 rebuilt layers. Those 33 differed by a median 3% of the mean reaction energy (0.04 eV), and four by over 10%. On the same structures and one k-point, VASP differed from our DFT code by a mean 0.7% in both 173 reaction energies (0.01 eV) and 100 removal energies (0.03 eV). Lower structures can still have been missed. A rebuilt layer's shift of levels depends on the structure that its search ended in, which all the methods share. In 76 such layers a second search moved it by a mean 22% (0.24 eV) in r²SCAN+rVV10, and by up to 2 eV, with a change of sign. It moved 78 plain overlayers' shifts by a mean 4%, and seven of those by 0.05 to 0.5 eV.", "lowest_structure_in_r²SCAN+rVV10": "Back bonds broken in the cell, besides those of the atoms that were exchanged: 2. Added atoms that lie beneath a neighbour: 0. New bonds among the surface's own atoms: 5 La–O. These changes count from a shifted, turned or mirrored copy of the starting surface, which is nearer to this structure.", "reaction_energies_eV (negative is downhill)": [{"reaction": "OH(surface) + HCl(g) → Cl(surface) + H₂O(g)", "mean_from_the_starting_surface": {"r²SCAN+rVV10": -0.96, "RPBE": -0.83, "rev-vdW-DF2": -0.89, "HSE06": -0.93}, "methods_on_its_sign": "they agree", "mean_from_3_to_6_in_the_cell": {"r²SCAN+rVV10": -0.77, "RPBE": -0.62, "rev-vdW-DF2": -0.7, "HSE06": -0.73}}, {"reaction": "OH(surface) + 1/2 Cl₂(g) → Cl(surface) + 1/2 O₂(g) + 1/2 H₂(g)", "mean_from_the_starting_surface": {"r²SCAN+rVV10": 0.56, "RPBE": 0.62, "rev-vdW-DF2": 0.67, "HSE06": 0.71}, "methods_on_its_sign": "they agree"}], "taking_off_an_atom": {"about": "The energy to take one atom of the surface into the gas, alone or with ligands from within 5 Å. PET-MAD-S ranked up to 12 unlike atoms that have enough within that reach, mostly with only their own and the nearest others, and DFT relaxed what the easiest of those left behind. That had no further search, so each value is an upper bound on its reaction's energy in this cell. A lone atom was taken from a modified site. Bonds and moves are net changes, since a like atom can drop into the hole. Only these products were tried.", "from_this_surface": [{"leaves_as": "LaCl₃(g)", "its_unpaired_electrons_in_r²SCAN+rVV10": 0, "energy_eV": {"r²SCAN+rVV10": 7.23, "RPBE": 3.86, "rev-vdW-DF2": 6.55, "HSE06": 5.56}, "methods_on_the_sign": "they agree", "bonds_cut": {"La–O": 4, "La–Cl": 7}, "net_bonds_gained_by_the_rest": {"La–O": 2}, "its_ligands": "It had 2 of its 3 ligands, and took 1 from other atoms.", "atoms_tried": 9, "largest_move_of_the_rest_Å": 2.58}]}, "the_modified_layer": {"about": "All in r²SCAN+rVV10, as means over each group. For the surface's own atoms, two numbers are the values before and after the modification. Bonds are judged by distance. A back bond joins two of the starting surface's atoms, other than H and terminal groups, and counts as broken once it's 25% longer or another atom has gone into it. ICOHP (more negative for a stronger covalent bond, and not a bond energy) and the bond order ICOBI come from our DFT code's own, still provisional projection, and compare only between bonds of the same elements. Bader's charges are left out where their basins are in doubt. Löwdin's depend on the projection, and show only trends. An H on an anion can lie near enough to La to count as bonded to it, here and in the removals, which is only a contact.", "added_atoms": [{"atoms": "6 Cl, bonded to 3 La", "height_over_those_Å": 1.84, "Bader_charge_e": -0.76, "Löwdin_charge_e": -0.34, "Cl–La": {"length_Å": 2.995, "range_Å": [2.94, 3.09], "ICOHP_eV": -2.26, "ICOBI": 0.35}}], "lowest_and_highest_added_atom_over_the_starting_top_Å": [-0.73, -0.27], "mean_distance_to_the_nearest_like_added_atom_Å": {"Cl": 3.64}, "the_surface's_atoms": [{"atoms": "9 La, bonded to 2 Cl of the added atoms", "rise_Å": 0.1, "Bader_charge_e": [2.15, 2.12], "change_of_Löwdin_charge_e": -0.07, "back_bonds_an_atom": {"before": 6.9, "kept": 4.9, "broken": 0.2, "lost_in_the_exchange": 1.8, "new": {"O": 0.3}}, "kept_back_bonds": {"to": "O", "length_Å": [2.512, 2.509], "ICOHP_eV": [-3.14, -3.19], "ICOBI": [0.441, 0.464]}}], "broken_back_bonds_in_the_cell": 2}, "levels_eV": {"about": "The edges are the highest filled and lowest empty levels on the mesh, from the vacuum over the top face. The whole slab's are often states of its untreated back, so the upper half's take only levels with a third or more of their weight above about the starting slab's middle, and can jump by 1 eV or more as a level crosses that share. They are a thin slab's, which may be surface states, and aren't the bulk's ionisation energy or electron affinity.", "edges": {"r²SCAN+rVV10": {"before": {"whole_slab": [-4.64, -0.8], "upper_half": [-4.64, -0.8]}, "after": {"whole_slab": [-6.65, -2.63], "upper_half": [-6.65, -2.63]}}, "HSE06": {"before": {"whole_slab": [-5.26, -0.8], "upper_half": [-5.26, -0.8]}, "after": {"whole_slab": [-7.3, -2.22], "upper_half": [-7.3, -2.22]}}}, "rise_of_the_vacuum_level_over_the_held_atoms'_potential": {"r²SCAN+rVV10": 2.15, "RPBE": 2.1, "rev-vdW-DF2": 2.07, "HSE06": 2.16}}, "other_structures": {"others_that_r²SCAN+rVV10_relaxed_to_within_0.01_to_0.2_eV_a_cell": 5, "some_with_other_sites_or_bonds (which needn't be the next lowest)": [{"r²SCAN+rVV10_energy_above_this_one_eV_a_cell": 0.53, "added_atoms": "6 Cl bonded to 3 La. Broken bonds of the surface's own: 0. New ones: 4."}]}, "structure": {"about": "Relaxed in r²SCAN+rVV10, in Cartesian Å, and without its 68 deepest atoms.", "cell": [[11.786, 0.0, 0.0], [-5.893, 10.207, 0.0], [0.0, 0.0, 32.0]], "added": ["Cl -3.86 7.35 14.02", "Cl 5.51 3.15 13.93", "Cl 11.55 0.09 13.90", "Cl 1.86 3.60 13.87", "Cl 0.11 7.02 13.59", "Cl 1.81 10.10 13.55"], "others": ["H -1.32 3.00 14.28", "H 3.44 6.97 14.00", "H -1.45 9.95 13.95", "O -1.75 3.27 13.46", "O 3.70 6.91 13.07", "O -1.68 10.07 13.02", "La 7.92 4.59 12.99", "La 2.04 1.11 12.21", "La 5.77 7.93 12.00", "La -0.14 4.55 11.93", "La 9.74 1.28 11.90", "La 3.96 4.68 11.87", "O -2.24 5.59 11.70", "O 6.26 5.61 11.69", "La -2.02 7.98 11.68", "La 5.81 1.18 11.65", "O 7.82 2.72 11.55", "La 2.03 7.90 11.52", "O -4.25 9.26 11.23", "O 3.59 2.46 11.20", "O 0.20 2.14 11.19", "O 4.19 9.38 11.10", "O 1.85 5.28 11.08", "H 7.63 6.29 10.65", "H 6.53 3.56 10.62", "H 9.13 3.56 10.60", "O -0.09 7.31 10.38", "O 1.50 10.13 10.34"]}, "run_times": ["r²SCAN+rVV10 relaxation of the starting surface in our DFT code, with other functionals' single points, 2 runs (108 atoms): 783 to 1,994 s each on 16 vCPUs (AMD EPYC, Intel Xeon).", "r²SCAN+rVV10 relaxations of a gas in our DFT code, with other functionals' single points, 6 runs (2 to 4 atoms): 29 to 800 s each on 8 vCPUs (AMD EPYC, Intel Xeon).", "r²SCAN+rVV10 relaxations with the treatment undone, in our DFT code (108 atoms): 368 s on 16 vCPUs (Intel Xeon 6975P-C).", "HSE06 single points in our DFT code, from r²SCAN+rVV10's states, 2 runs (102 to 108 atoms): 1,208 to 3,462 s each on 32 vCPUs (AMD EPYC 9755, Intel Xeon).", "basin hopping on the learned potentials PET-MAD-XS and PET-MAD-S (1.6), 4 runs (102 atoms): 1,013 to 1,562 s each on 16 vCPUs (AMD EPYC, Intel Xeon).", "random changes to structures, with no calculation: 8 s on 4 vCPUs (AMD EPYC).", "relaxations with a learned potential, and not DFT, 3 runs (102 atoms): 2 to 35 s each on one shared H100.", "r²SCAN+rVV10 relaxations of a coverage's candidates in our DFT code, with other functionals' single points (102 atoms): 5,908 s on 16 vCPUs (AMD EPYC).", "r²SCAN+rVV10 relaxations of the surfaces that products leave behind, in our DFT code, with other functionals' single points (98 atoms): 1,371 s on 16 vCPUs (AMD EPYC)."]}